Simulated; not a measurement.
{"formula": "AgAuTe2Se2", "space_group": "P2/c", "property": "Bader charges", "method": {"name": "r²SCAN+rVV10, with Bader's analysis of the density", "program": "our DFT code", "known_error": "In our tests on over 100 crystals, our DFT code's and VASP's mean charges of an element differed by 0.01 e in the median, and by about 0.3 e at most, in perchlorates, where our DFT code's match a calculation with all the electrons."}, "notes": ["A Bader charge is not an oxidation state: in a salt it's usually smaller, and in an alloy it also counts how the atoms share the space.", "Our own script averages the atoms' charges, and gives any maximum of the density on a bond between two like atoms of a non-metal or metalloid to those atoms.", "Electrons between the atoms, as in an electride, count as an atom's unless the density has a maximum there.", "The values leave out spin–orbit coupling.", "The remaining notes are on the crystal's structure and ground state.", "r²SCAN+rVV10 puts Cu's and Ag's filled d levels too high, so such a compound's gap is typically 0.6 to 1.1 eV too narrow, and can close."], "structure": {"cell": {"a": 8.644, "b": 4.363, "c": 9.745, "beta": 122.68}, "sites": [["Ag", "2e", 0, -0.017, 0.25], ["Au", "2b", 0.5, 0.5, 0], ["Te", "4g", 0.3008, 0.0985, 0.5528], ["Se", "4g", 0.2153, 0.4516, 0.7176]], "relaxed_in": "r²SCAN+rVV10", "starting_structure": "a calculated one, made by putting other elements into a structure from the Materials Project or the Crystallography Open Database and relaxing it with the learned potential PET-OMat"}, "values": {"mean_charges_e": {"Ag": 0.23, "Au": -0.08, "Te": 0.23, "Se": -0.3}, "mean_basin_volumes_Å3": {"Ag": 21.1, "Au": 22.7, "Te": 29.2, "Se": 26.3}}, "ground_state": {"method": "r²SCAN+rVV10", "program": "our DFT code", "energy_above_hull_meV_per_atom": 32, "magnetic_order": "none"}, "run_times": {"this_property": ["Our DFT code, r²SCAN+rVV10 single point with Bader charges (12 atoms, 300 k-points): 22 s on 16 vCPUs (AMD EPYC)."]}}